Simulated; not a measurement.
{"formula": "GaAs", "crystal": "GaAs", "space_group": "F-43m", "property": "how much a point defect lowers the lattice thermal conductivity", "of": {"defect": "H on As's site", "site": "4c (0.25, 0.25, 0.25)", "charge": 0, "unpaired_electrons": 0, "guest's_distance_from_that_site_in_r²SCAN_Å": 1.03, "masses_amu": {"H": 1.0, "As": 74.9}, "1e20_per_cm3_as_percent_of_the_atoms": 0.23}, "series": ["Defects on As's site in GaAs, at a charge of 0, as scatterers of heat", "H on As's site in GaAs, at each charge, as a scatterer of heat", "H on As's site in different crystals, at a charge of 0, as a scatterer of heat"], "method": {"programs": "VASP 6.6.1 for the forces, phono3py 4.13 for three-phonon scattering and the Boltzmann equation, FourPhonon 1.3 for four-phonon scattering, and our own scripts for the sum over the three lowest branches, isotope scattering (by Tamura's formula), relaxations, force constants and T-matrix", "steps": ["The defect's spin and starting structure were taken from a separate search of ours in VASP, among several structures. By that search's energies in r²SCAN, set against HSE06's band edges, this is its stable charge for Fermi levels from 0.49 to 1.02 eV above the valence-band top, in a gap of 1.36 eV.", "It was relaxed in r²SCAN in supercells of 64 and 216 sites, and from r²SCAN's structure in HSE06 and in PBEsol in 64, each at that method's own lattice constants. Since one k-point can distort a defect in the small supercell, r²SCAN relaxed it there with 4 symmetric ones, and the force that one alone then leaves was taken out of the other two methods' first relaxations. Its distances and stretching constants are given for the large supercell in r²SCAN, and for the small one in the other two.", "In each of those, force constants were calculated for the guest and its first neighbours, and for any far-moved or spin-bearing atoms and their neighbours, by moves of ±0.02 Å, with symmetry used for equivalent atoms. In r²SCAN's small supercell that was done for the nearest 19 atoms, out to about the second neighbours, and every method takes the outer ones' part from there. HSE06 and PBEsol take the change from the small supercell to the large one from r²SCAN. Further out, to about 11 Å, the change in the force constants comes from the defect's strain and the pure crystal's third-order constants.", "Each phonon's rate of scattering is the T-matrix's, which holds to all orders for one defect in an endless crystal (after Mingo and others, 2010). It's averaged over the defect's orientations, multiplied by the concentration, and added to the phonon's other rates. A rate that is given for a frequency is a weighted mean over the phonons within about 12% of it, each scaled to it as the fourth power (or within about 20% and as the square, for the pure crystal's). So near a sharp resonance it can be far from the rate at that very frequency. Mass and bonds interfere, so their separate parts don't add up to the whole. A resonance here is a frequency at which one scattering channel's phase shift rises through an odd multiple of π/2, where that channel scatters as strongly as it can. It may be sharp or very broad, and is counted only if the shift goes on by at least 0.1π before it falls back. The shifts are found with the crystal's spectrum smoothed over about 0.2% of its highest frequency, so a resonance that needs a sharper feature of that spectrum, such as a flat band's edge, isn't counted. In 200 tests on coarser grids of frequencies and wavevectors, 96% gave the same result within 3%. In the others the lowest resonance moved by up to 60%, or was found on only one grid.", "The pure crystal was relaxed in each method, at 0 K and with no thermal expansion. HSE06's was relaxed in r²SCAN with the hybrid's change in the forces and stress added, as found in a supercell of 64 atoms.", "Its harmonic force constants come from moving each atom by ±0.02 Å, in r²SCAN in a supercell of 216 atoms. HSE06's and PBEsol's are those, plus the method's own difference from r²SCAN in 64 atoms. Each supercell has one k-point, away from Γ, and a cutoff of 420 eV. The host's Ga has its d shell in the PAW core. The dipoles' long-range part has VASP's Born charges in PBEsol, and the electronic permittivity in r²SCAN from our DFT code. It's multiplied by 1.01 in HSE06 and 0.88 in PBEsol, as fitted to their distant force constants.", "Its third- and fourth-order constants were fitted to the forces in small, randomly shaken supercells, in r²SCAN and in PBEsol. HSE06 has no fit of its own. It takes r²SCAN's, with the third order multiplied by 1.03, the ratio of the two methods' cubic forces in one shaken supercell.", "The conductivity is the lattice's alone, with three-phonon, four-phonon and natural isotope scattering, and is a mean over directions unless one is named. Relaxation times were summed over a mesh of 29,791 wavevectors, except in the three lowest branches, which our own script summed over 6,000 distinct ones that crowd towards Γ. There the three- and four-phonon rates are interpolated, with the three-phonon ones near Γ calculated on meshes two and four times as fine. For longer waves than were calculated, both are taken to fall as the square of the frequency. What the full solution of the Boltzmann equation adds to the relaxation times' result was taken from a mesh of 9,261 wavevectors, and the tunnelling between branches was added."], "known_error": "This method missed our pass mark against measurements at 300 K. For 11 impurities that give few free carriers, r²SCAN's added thermal resistivity is typically off by a factor of 1.6, either way, where the mark was 1.5. The worst three are off by 2.5 to 3, and the conductivity itself typically by 22%. Of 21 pairs of their samples that differ clearly, 15 are in the right order. A twelfth impurity gave no result. The change in the force constants is cut off beyond the nearest atoms, in every method alike. Against r²SCAN's own forces for a frozen sound wave, on ten dopants, that put the bonds' part of the scattering off by about 10% in the middle of the acoustic band, and by a typical factor of 1.5 (2.7 at worst) at the lowest frequencies tested, either way. Against published calculations of 12 defects, r²SCAN's added resistivity is within 40% for nine. For three shallow dopants it's about two to four times smaller than theirs, which we haven't explained."}, "results": {"r²SCAN": {"mean_conductivity_at_300_K_W_per_m_K": {"pure": 43.2, "1e17 per cm³": 42.9, "1e18 per cm³": 40.7, "1e19 per cm³": 30.2, "1e20 per cm³": 13.4, "1e21 per cm³": 4.33}, "defects_per_cm3_that_lower_it_by": {"a tenth": 1.9e+18, "half": 3.2e+19}, "with_1e20_defects_per_cm3": {"fall_at_300_K_percent": 69, "added_thermal_resistivity_at_300_K_m_K_per_kW": 51, "conductivity_at_300_K_with_part_of_the_scattering_W_per_m_K": {"the change of mass alone": 35.5, "the change of the bonds alone": 13.1}, "other_conductivities_W_per_m_K": {"at 200 K": {"pure": 70.5, "with_defects": 17.1}, "at 400 K": {"pure": 30.7, "with_defects": 11.2}, "at 600 K": {"pure": 19.0, "with_defects": 8.58}, "with boundaries that limit free paths to 20 nm, at 300 K": {"pure": 7.19, "with_defects": 4.4}, "with boundaries that limit free paths to 100 nm, at 300 K": {"pure": 16.6, "with_defects": 6.69}, "with boundaries that limit free paths to 1000 nm, at 300 K": {"pure": 31.2, "with_defects": 8.75}}, "below_which_half_of_the_heat_is_carried_by_relaxation_times_at_300_K": {"frequency_THz": {"pure": 1.8}, "free_path_nm": {"pure": 190}}, "mean_scattering_rates_of_phonons_at_300_K_per_ns": {"0.5 THz": {"by_the_defects": 0.75, "by_their_mass_alone": 0.012, "by_their_bonds_alone": 1.1, "in_the_pure_crystal": 2.2}, "1 THz": {"by_the_defects": 30, "by_their_mass_alone": 0.2, "by_their_bonds_alone": 57, "in_the_pure_crystal": 4.8}, "1.5 THz": {"by_the_defects": 130, "by_their_mass_alone": 1.1, "by_their_bonds_alone": 48, "in_the_pure_crystal": 9.0}, "2 THz": {"by_the_defects": 92, "by_their_mass_alone": 5.3, "in_the_pure_crystal": 30}, "3 THz": {"by_the_defects": 91, "by_their_mass_alone": 28, "by_their_bonds_alone": 78, "in_the_pure_crystal": 49}, "4 THz": {"by_the_defects": 180, "by_their_mass_alone": 11, "by_their_bonds_alone": 160, "in_the_pure_crystal": 85}}}, "lowest_resonance": {"frequency_THz": 1.4}, "the_guest's_neighbours": [{"to": "1 Ga", "distance_Å": 1.58, "stretching_constant_eV_per_Å2": 10.8}, {"to": "2 Ga", "distance_Å": 2.8, "stretching_constant_eV_per_Å2": 0.0}, {"to": "1 Ga", "distance_Å": 2.94, "stretching_constant_eV_per_Å2": -0.6}, {"to": "2 As", "distance_Å": 3.24, "stretching_constant_eV_per_Å2": 0.7}], "As's_neighbours_in_the_pure_crystal": [{"to": "4 Ga", "distance_Å": 2.46, "stretching_constant_eV_per_Å2": 5.9}], "principal_stiffnesses_against_moving_that_atom_alone_eV_per_Å2": {"H": [0.9, 1.1, 11.7], "As in the pure crystal": [11.4, 11.4, 11.4]}}, "HSE06": {"mean_conductivity_at_300_K_W_per_m_K": {"pure": 46.9, "1e17 per cm³": 46.6, "1e18 per cm³": 44.2, "1e19 per cm³": 32.7, "1e20 per cm³": 14.5, "1e21 per cm³": 4.82}, "defects_per_cm3_that_lower_it_by": {"a tenth": 1.9e+18, "half": 3.1e+19}, "with_1e20_defects_per_cm3": {"fall_at_300_K_percent": 69, "added_thermal_resistivity_at_300_K_m_K_per_kW": 47, "conductivity_at_300_K_with_part_of_the_scattering_W_per_m_K": {"the change of mass alone": 38.3, "the change of the bonds alone": 14.0}, "other_conductivities_W_per_m_K": {"at 200 K": {"pure": 76.5, "with_defects": 18.7}, "at 400 K": {"pure": 33.4, "with_defects": 12.2}, "at 600 K": {"pure": 20.8, "with_defects": 9.31}, "with boundaries that limit free paths to 20 nm, at 300 K": {"pure": 7.42, "with_defects": 4.5}, "with boundaries that limit free paths to 100 nm, at 300 K": {"pure": 17.3, "with_defects": 6.9}, "with boundaries that limit free paths to 1000 nm, at 300 K": {"pure": 33.3, "with_defects": 9.23}}, "below_which_half_of_the_heat_is_carried_by_relaxation_times_at_300_K": {"frequency_THz": {"pure": 1.8}, "free_path_nm": {"pure": 220}}, "mean_scattering_rates_of_phonons_at_300_K_per_ns": {"0.5 THz": {"by_the_defects": 0.58, "by_their_mass_alone": 0.011, "by_their_bonds_alone": 0.78, "in_the_pure_crystal": 1.9}, "1 THz": {"by_the_defects": 19, "by_their_mass_alone": 0.18, "by_their_bonds_alone": 150, "in_the_pure_crystal": 4.4}, "1.5 THz": {"by_the_defects": 150, "by_their_mass_alone": 1.0, "by_their_bonds_alone": 48, "in_the_pure_crystal": 7.9}, "2 THz": {"by_the_defects": 98, "by_their_mass_alone": 4.8, "by_their_bonds_alone": 88, "in_the_pure_crystal": 27}, "3 THz": {"by_the_defects": 93, "by_their_mass_alone": 29, "by_their_bonds_alone": 81, "in_the_pure_crystal": 50}, "4 THz": {"by_the_defects": 180, "by_their_mass_alone": 12, "by_their_bonds_alone": 170, "in_the_pure_crystal": 70}}}, "the_guest's_neighbours": [{"to": "1 Ga", "distance_Å": 1.58, "stretching_constant_eV_per_Å2": 10.8}, {"to": "2 Ga", "distance_Å": 2.79, "stretching_constant_eV_per_Å2": 0.0}, {"to": "1 Ga", "distance_Å": 3.03, "stretching_constant_eV_per_Å2": -0.6}, {"to": "2 As", "distance_Å": 3.24, "stretching_constant_eV_per_Å2": 0.8}], "As's_neighbours_in_the_pure_crystal": [{"to": "4 Ga", "distance_Å": 2.45, "stretching_constant_eV_per_Å2": 6.1}], "principal_stiffnesses_against_moving_that_atom_alone_eV_per_Å2": {"H": [0.9, 1.1, 11.9], "As in the pure crystal": [11.9, 11.9, 11.9]}}, "PBEsol": {"mean_conductivity_at_300_K_W_per_m_K": {"pure": 36.9, "1e17 per cm³": 36.8, "1e18 per cm³": 35.8, "1e19 per cm³": 29.2, "1e20 per cm³": 15.1, "1e21 per cm³": 5.89}, "defects_per_cm3_that_lower_it_by": {"a tenth": 3.7e+18, "half": 5.8e+19}, "with_1e20_defects_per_cm3": {"fall_at_300_K_percent": 59, "added_thermal_resistivity_at_300_K_m_K_per_kW": 39, "conductivity_at_300_K_with_part_of_the_scattering_W_per_m_K": {"the change of mass alone": 31.4, "the change of the bonds alone": 13.8}, "other_conductivities_W_per_m_K": {"at 200 K": {"pure": 61.0, "with_defects": 20.2}, "at 400 K": {"pure": 26.2, "with_defects": 12.3}, "at 600 K": {"pure": 16.1, "with_defects": 9.05}, "with boundaries that limit free paths to 20 nm, at 300 K": {"pure": 6.14, "with_defects": 4.02}, "with boundaries that limit free paths to 100 nm, at 300 K": {"pure": 13.6, "with_defects": 6.39}, "with boundaries that limit free paths to 1000 nm, at 300 K": {"pure": 25.8, "with_defects": 9.34}}, "below_which_half_of_the_heat_is_carried_by_relaxation_times_at_300_K": {"frequency_THz": {"pure": 1.6}, "free_path_nm": {"pure": 250}}, "mean_scattering_rates_of_phonons_at_300_K_per_ns": {"0.5 THz": {"by_their_mass_alone": 0.015, "in_the_pure_crystal": 1.9}, "1 THz": {"by_their_mass_alone": 0.25, "in_the_pure_crystal": 5.0}, "1.5 THz": {"in_the_pure_crystal": 11}, "2 THz": {"by_their_mass_alone": 7.2, "in_the_pure_crystal": 44}, "3 THz": {"by_their_mass_alone": 33, "in_the_pure_crystal": 70}, "4 THz": {"in_the_pure_crystal": 130}}}, "the_guest's_neighbours": [{"to": "2 Ga", "distance_Å": 1.87, "stretching_constant_eV_per_Å2": 0.5}, {"to": "2 Ga", "distance_Å": 3.05, "stretching_constant_eV_per_Å2": 0.1}], "As's_neighbours_in_the_pure_crystal": [{"to": "4 Ga", "distance_Å": 2.46, "stretching_constant_eV_per_Å2": 5.9}], "principal_stiffnesses_against_moving_that_atom_alone_eV_per_Å2": {"H": [1.5, 1.7, 2.3], "As in the pure crystal": [10.9, 10.9, 10.9]}}}, "structure": {"host": {"cell_in_Å": {"r²SCAN": {"a": 5.672}, "HSE06": {"a": 5.667}, "PBEsol": {"a": 5.683}}, "sites_in_r²SCAN": [["Ga", "4a", 0.0, 0.0, 0.0], ["As", "4c", 0.25, 0.25, 0.25]], "starting_structure": "a measured one from the Crystallography Open Database"}, "the_guest's_place_in_r²SCAN_as_fractions_of_the_cell": [0.317, 0.183, 0.405], "nearby_atoms_in_r²SCAN_in_Å_from_the_guest_with_x_along_a_and_y_in_the_plane_of_a_and_b": [["H", 0.0, 0.0, 0.0], ["Ga", 1.01, -1.01, 0.68], ["Ga", -1.38, -0.57, -2.37], ["Ga", 0.57, 1.39, -2.37], ["Ga", -2.01, 2.01, 0.78], ["As", 2.51, 0.36, 2.03], ["As", -0.36, -2.51, 2.03], ["As", 2.4, -2.4, -0.84], ["As", -3.22, 0.33, 2.0], ["As", -0.33, 3.22, 2.0], ["As", 2.23, 2.98, -0.96], ["As", -2.98, -2.23, -0.96], ["Ga", -1.76, -1.07, 3.42], ["Ga", 1.07, 1.76, 3.42], ["Ga", 3.8, 1.79, 0.51], ["Ga", -1.79, -3.8, 0.51]]}, "notes": {"on all the methods": ["These values are for this defect alone, spread at random, with no clusters or precipitates. The higher concentrations may be far more than the crystal can dissolve.", "In r²SCAN the guest has moved 1.0 Å off the site of the As that it replaces, so it isn't a plain substitution, and is more like an interstitial beside a vacancy.", "Spin–orbit coupling is left out.", "In r²SCAN, the added resistivity at 1e20 per cm³ changes by 1.3% without the finest mesh of wavevectors, by relaxation times, and by 1.2% if the second neighbours' own force constants come from the strain alone.", "In the small supercell, one k-point leaves a force of up to 0.12 eV/Å in r²SCAN on the structure that was relaxed with several. So the defect feels its periodic images strongly there, and the other methods' differences from r²SCAN are less sure.", "The pure crystal's own force constants and scattering rates were calculated once beforehand, in 113 core-hours, which the runs below leave out."], "on r²SCAN": ["The guest is held so loosely that it would move by 0.28 Å (root mean square) along its softest direction at 300 K, against 0.09 Å in the pure crystal. Harmonic force constants describe that poorly, so these values are rough.", "Left free, it lost some of the symmetry of r²SCAN's structure in the small supercell, but gained only 2 meV by that. The single k-point lacks that symmetry too and is the likely cause, so it was relaxed again with the symmetry held, and that is the structure used."], "on HSE06": ["The guest is held so loosely that it would move by 0.26 Å (root mean square) along its softest direction at 300 K, against 0.09 Å in the pure crystal. Harmonic force constants describe that poorly, so these values are rough.", "Left free, it lost some of the symmetry of r²SCAN's structure in the small supercell, but gained under 1 meV by that. The single k-point lacks that symmetry too and is the likely cause, so it was relaxed again with the symmetry held, and that is the structure used."], "on PBEsol": ["Relaxed with one k-point, it left r²SCAN's structure. So it was relaxed again with 4 symmetric ones, from both structures. The lower result is used, or that from r²SCAN's if they lie within 3 meV. That structure still differs from r²SCAN's."]}, "run_times": ["r²SCAN relaxation in VASP, 5 runs (64 to 216 atoms): 91 to 1,346 s each on 32 vCPUs (AMD EPYC, Intel Xeon).", "r²SCAN relaxation in VASP (64 atoms): 67 s on 16 vCPUs (Intel Xeon).", "r²SCAN force constants in VASP (64 atoms): 2,084 s on 16 vCPUs (AMD EPYC).", "the change in the force constants, and the supercell's stability, 16 runs: 1 to 3 s each on 4 vCPUs (AMD EPYC, Intel Xeon).", "r²SCAN force constants in VASP, 14 runs (216 atoms): 845 to 2,087 s each on 32 vCPUs (AMD EPYC, Intel Xeon).", "the change in the force constants, matched between the supercells, 3 runs: 1 to 2 s each on 4 vCPUs (AMD EPYC, Intel Xeon).", "the T-matrix, and the Boltzmann equation in phono3py, 3 runs: 258 to 346 s each on 16 vCPUs (AMD EPYC).", "the scattering's phase shifts, for any resonances, 3 runs: 70 to 84 s each on 16 vCPUs (AMD EPYC, Intel Xeon).", "HSE06 relaxation in VASP, 2 runs (64 atoms): 424 to 950 s each on 16 vCPUs (AMD EPYC, Intel Xeon).", "HSE06 force constants in VASP, 3 runs (64 atoms): 797 to 1,936 s each on 16 vCPUs (AMD EPYC, Intel Xeon).", "PBEsol relaxation in VASP, 4 runs (64 atoms): 36 to 139 s each on 16 vCPUs (AMD EPYC, Intel Xeon).", "PBEsol force constants in VASP, 4 runs (64 atoms): 292 to 898 s each on 16 vCPUs (AMD EPYC).", "PBEsol relaxation in VASP, 4 runs (64 atoms): 96 to 583 s each on 32 vCPUs (AMD EPYC, Intel Xeon)."]}